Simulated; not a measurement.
{"formula": "Ba3AlS4Br", "space_group": "Pnma", "property": "lattice thermal conductivity", "of": {"temperature_K": 600}, "method": {"name": "the phonons' Boltzmann equation with three-phonon, four-phonon and isotope scattering, and wave-like tunnelling between branches, on forces from r²SCAN+rVV10", "program": "The DFT code, phono3py 4.13 and FourPhonon 1.3, with our own scripts for the force constants", "known_error": "In our test of r²SCAN near 300 K on 7 crystals with such strongly damped phonons, it was typically a factor of 1.4 from the measured value, and mostly too low."}, "notes": ["The conductivity is a mean over directions, for the perfect lattice as it is at 0 K, whether or not that survives to this temperature.", "The force constants were fitted to the forces in 40 randomly displaced supercells, with Born charges found by perturbation theory with r²SCAN.", "The strongest bonds set the cubic forces' share, which says little of a loosely held atom.", "The carriers' medians are weighted by the heat that each mode carries, and that of the free path needn't be the product of the other two. These medians follow whichever modes still carry the heat, so more scattering can raise them.", "Branches are counted from the lowest at each wavevector.", "The phonons' mesh has 125 wavevectors, and a listed mode's share of the heat is that of all its equivalent wavevectors together. The modes nearest Γ also stand for the longer waves that the mesh misses, so their shares, and those of the lowest frequencies, depend on the mesh.", "Tunnelling between branches is in the conductivity, and is left out of the shares of the heat and of the medians.", "An element's sites are numbered in the order in which the structure lists them.", "Wavevectors q are in the reciprocal axes of the conventional cell.", "The remaining notes are on the crystal's structure and ground state.", "The gap in r²SCAN+rVV10 is typically 20 to 30% too narrow, by our tests."], "caution": "Some of these results are doubtful; see the notes after them.", "structure": {"cell": {"a": 12.35, "b": 9.621, "c": 8.473}, "sites": [["Ba", "4c", 0.0261, 0.25, 0.0864], ["Ba", "8d", 0.164, 0.0213, 0.5897], ["Al", "4c", 0.3945, 0.25, 0.8102], ["S", "4c", 0.2167, 0.25, 0.8621], ["S", "4c", 0.4915, 0.25, 0.0338], ["S", "8d", 0.0714, 0.5514, 0.1881], ["Br", "4c", 0.2673, 0.25, 0.33]], "relaxed_in": "r²SCAN+rVV10", "starting_structure": "a measured one from the Crystallography Open Database"}, "values": {"conductivity_W_per_m_K": 0.54, "conductivity_by_axis_W_per_m_K": {"a": 0.5, "b": 0.59, "c": 0.52}, "isotopically_pure_conductivity_W_per_m_K": 0.54, "conductivity_in_100_nm_grains_W_per_m_K": 0.49, "conductivity_by_axis_within_one_100_nm_grain_W_per_m_K": {"a": 0.46, "b": 0.55, "c": 0.47}, "frequency_below_which_heat_is_carried_in_100_nm_grains_cm-1": {"50%": 35, "90%": 99}, "percent_of_heat_by_the_lowest_three_branches_in_100_nm_grains": 72, "lattice_thermal_diffusivity_mm2_per_s": 0.37, "isochoric_heat_capacity_MJ_per_m3_K": 1.45, "heat_carriers": {"median_free_path_nm": 9.9, "median_speed_km_per_s": 2.1, "median_lifetime_ps": 4.1, "percent_of_heat_capacity_that_carries_half_the_heat": 0.45}, "frequency_below_which_heat_is_carried_cm-1": {"50%": 31, "90%": 89}, "percent_of_heat_by_frequency_cm-1": {"0 to 20": 11, "20 to 40": 60, "40 to 60": 13, "60 to 80": 5, "80 to 100": 3, "100 to 120": 2, "120 to 140": 1, "140 to 160": 0, "160 to 180": 0, "180 to 200": 1, "over 200": 4}, "percent_of_heat_by_branch": {"1": 25, "2": 21, "3": 29, "4": 2, "5": 2, "6": 1, "7 to 108": 19}, "modes_that_carry_the_most_heat": [{"branch": 3, "at": "q = (0, 0, 1/5)", "equivalent_wavevectors": 2, "frequency_cm-1": 30, "speed_km_per_s": 3.6, "lifetime_ps": 11, "percent_of_heat": 6.5}, {"branch": 3, "at": "q = (0, 1/5, 0)", "equivalent_wavevectors": 2, "frequency_cm-1": 31, "speed_km_per_s": 4.2, "lifetime_ps": 7.9, "percent_of_heat": 5.6}, {"branch": 3, "at": "q = (1/5, 0, 0)", "equivalent_wavevectors": 2, "frequency_cm-1": 22, "speed_km_per_s": 4.0, "lifetime_ps": 9.8, "percent_of_heat": 4.3}, {"branch": 3, "at": "q = (1/5, 0, 1/5)", "equivalent_wavevectors": 4, "frequency_cm-1": 37, "speed_km_per_s": 3.5, "lifetime_ps": 4.6, "percent_of_heat": 3.9}, {"branch": 3, "at": "q = (1/5, 1/5, 0)", "equivalent_wavevectors": 4, "frequency_cm-1": 37, "speed_km_per_s": 3.9, "lifetime_ps": 3.7, "percent_of_heat": 3.6}, {"branch": 1, "at": "q = (1/5, 1/5, 1/5)", "equivalent_wavevectors": 8, "frequency_cm-1": 24, "speed_km_per_s": 1.9, "lifetime_ps": 6.2, "percent_of_heat": 2.8}, {"branch": 1, "at": "q = (0, 1/5, 1/5)", "equivalent_wavevectors": 4, "frequency_cm-1": 22, "speed_km_per_s": 2.0, "lifetime_ps": 10, "percent_of_heat": 2.8}, {"branch": 2, "at": "q = (1/5, 0, 0)", "equivalent_wavevectors": 2, "frequency_cm-1": 12, "speed_km_per_s": 2.3, "lifetime_ps": 18, "percent_of_heat": 2.5}], "heat_capacity_weighted_anharmonic_linewidth_percent_of_frequency": 8.0, "cubic_forces_at_classical_thermal_displacements_percent_of_harmonic": 27, "four_phonon_percent_of_heat_carrying_phonons_scattering": 15, "tunnelling_percent_of_conductivity": 41}, "ground_state": {"method": "r²SCAN+rVV10", "program": "dft", "energy_above_hull_meV_per_atom": 0, "magnetic_order": "none"}, "notes_on_the_results": {"notes": ["The conductivity would be 12% higher without four-phonon scattering, and unchanged in the relaxation-time approximation.", "Our own correction for the longest sound waves, which phono3py's mesh samples poorly, gives 12% of the conductivity.", "The grains' walls are taken to scatter every phonon. The conductivity in grains includes 0.22 W/(m K) of tunnelling, which was calculated again with the walls' scattering added to the modes' widths. The values by axis within one grain include tunnelling.", "Tunnelling isn't calculated again for the mean values without four-phonon scattering and with one isotope of each element, but is held at 0.22 W/(m K).", "By the fitted force constants, the lowest optical mode at Γ is 46 cm⁻¹, with 76% of its kinetic energy on Ba (74% on Ba2) and 23% on S (11% on S1); and the lowest mode of the waves that double the cell, at q = (1/2, 0, 0), is 29 cm⁻¹, moving the atoms mostly along b, with 65% of its kinetic energy on Ba (44% on Ba2 and 21% on Ba1), 20% on S and 12% on Br. Under 40 cm⁻¹ the fit can be off by tens of cm⁻¹, and can hide a weak instability. A mode can be low because its atoms are heavy, so these shares needn't show which atom is held most loosely.", "At 600 K its phonons are strongly damped. Heat then also shifts their frequencies, which is left out, and can change the value by a third or more.", "A separate calculation of its harmonic spectrum, by frozen waves, found no imaginary mode at its own wavevectors."]}, "run_times": {"this_property": ["Drawing of randomly displaced supercells: 3 s on 4 vCPUs (AMD EPYC).", "r²SCAN+rVV10 single point, 44 runs: from 9 s (108 atoms, 2 k-points) to 62 s (180 atoms, 2 k-points) on 16 vCPUs, summing to 20 min.", "r²SCAN DFPT permittivity and Born charges with their ground state (36 atoms, 12 k-points, further k-points of its own for the field's response): 40 s on 16 vCPUs (Intel Xeon).", "phono3py and FourPhonon, phonon Boltzmann transport with three-phonon scattering and randomly sampled four-phonon processes, after a fit of force constants to given forces (36 atoms, 125 three-phonon q-points): 5.0 min on 16 vCPUs (AMD EPYC).", "Together these used 7.0 vCPU-hours."]}}